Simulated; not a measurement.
{"formula": "Sr2MnTiO6", "space_group": "P4/mmm", "property": "magnetic ground state among collinear orders", "method": {"name": "r²SCAN+U (U = 1.7 eV on Mn and 1.4 eV on Ti)", "program": "dft", "known_error": "On oxides and halides with a U in our tests, it told rightly whether a magnet has a net moment or is an antiferromagnet in 158 of 184, missed measured ordered moments by 0.3 μB on average, and gave an order to 10 of 11 that really have none. Its competing phases and elements may have used any of our builds. Put on one zero, their energies agreed within 0.13 meV per atom in nine of ten, but about one magnetic run in fifty ended in another state."}, "notes": ["The moments are spins alone, and a site's is that within a sphere whose radius is about 0.4 of its atom's shortest bond.", "In our tests on oxides, the gap in r²SCAN with a U missed measured ones by 0.5 eV on average, and was about as often too wide as too narrow."], "caution": "Some of these results are doubtful; see the notes after them.", "structure": {"cell": {"a": 5.441, "c": 3.863}, "sites": [["Sr", "2e", 0, 0.5, 0.5], ["Mn", "1a", 0, 0, 0], ["Ti", "1c", 0.5, 0.5, 0], ["O", "1b", 0, 0, 0.5], ["O", "1d", 0.5, 0.5, 0.5], ["O", "4j", 0.2461, 0.2461, 0]], "relaxed_in": "r²SCAN+U (U = 1.7 eV on Mn and 1.4 eV on Ti)", "starting_structure": "a calculated one from the Materials Project"}, "values": {"magnetic_order": "antiferromagnetic", "kind_of_order_is_decided_in_this_method": true, "net_moment_μB_per_formula_unit": 0.0, "site_moments_μB": {"Mn": [2.54, -2.54]}, "list_of_orders": [{"order": "the ground state's order (spins opposed in all of the Mn–Mn pairs at 3.87 Å and all at 5.44 Å)", "energy_meV_per_magnetic_atom": -40}, {"order": "spins opposed in all of the Mn–Mn pairs at 3.87 Å and half at 5.44 Å", "energy_meV_per_magnetic_atom": -38}, {"order": "spins opposed in all of the Mn–Mn pairs at 3.87 Å and none at 5.44 Å", "energy_meV_per_magnetic_atom": -31}, {"order": "spins opposed in none of the Mn–Mn pairs at 3.87 Å and all at 5.44 Å", "energy_meV_per_magnetic_atom": -9.4}, {"order": "parallel spins", "energy_meV_per_magnetic_atom": 0}]}, "ground_state": {"method": "r²SCAN+U", "program": "dft", "energy_above_hull_meV_per_atom": 10}, "notes_on_the_results": {"notes": ["By their coarse meshes of k-points, the list's energies can be several meV off.", "The crystal lies 10 meV per atom above another structure of this formula, one from the Materials Project in space group Fm-3m.", "Spins are opposed in all of the Mn–Mn pairs at 3.86 Å and in all at 5.44 Å. The spins form alternating (111) layers, 2.7 Å apart. The pairs that O bridges at over 140° are Mn–O–Mn at 3.86 Å (180°), all opposed.", "This is the lowest state found from 11 collinear starts. The list's distances and energies, per Mn, are from rougher runs with fewer k-points, on the structure relaxed from parallel spins. With the two compared states relaxed and with the full k-points, this state lies 41 meV per Mn below parallel spins. The list leaves out further states, from −7.7 up."]}}